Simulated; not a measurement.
{"formula": "Fe3Al2Si4", "space_group": "Cmcm", "property": "Seebeck coefficient against doping and temperature", "of": {"carriers": "electrons"}, "method": {"name": "Boltzmann equation at a constant relaxation time, on HSE06's bands with spin–orbit coupling, as our own script fitted them to its levels and r²SCAN's", "program": "The DFT code and BoltzTraP2 26.3.1", "known_error": "In our tests on five undoped semimetals at 300 K, it had the wrong sign in two, and missed the measured coefficients by 8 to 79 μV/K, while it gave another, Fe₂VAl, a false gap of about 1 eV. In later tests with the DFT code on ScAs and WSi₂, whose bands overlap by over 1 eV, it had the right signs, and missed their small coefficients by up to 7 μV/K. Our only test on a doped crystal whose bands overlap by over 0.1 eV in r²SCAN was Cu₃SbSe₄, which is really a semiconductor, and there it missed measured coefficients by up to 370 μV/K."}, "notes": ["Each mass is that of one parabolic band with as many electrons and the same conductivity or Seebeck coefficient. Those are of the electrons alone, and count the undoped crystal's own among them. The Seebeck mass is null where no such band was found.", "While one sign of carrier conducts, the coefficient depends on how the relaxation time changes with energy, and not on its length. The second set of values has scattering in proportion to the density of states, which in doped crystals missed measurements by more, nearly always falling short, and sometimes had the wrong sign. Among undoped semimetals it had the measured sign in CoSi, NbP, NbAs, TaAs and ScAs, but on r²SCAN's bands not in Fe₂VAl.", "Doping only moves the Fermi level in the static crystal's bands, which is crude at 10²¹ per cm³. Phonon drag and polarons are left out, and whether the crystal can be so doped or so heated isn't calculated.", "The remaining notes are on the crystal's structure and ground state.", "r²SCAN puts the magnetic metals Cr, Fe and Co too low in energy beside many of their compounds, so one that has been made can seem unstable, most of all where that element is among its competing phases."], "caution": "Some of these results are doubtful; see the notes after them.", "structure": {"cell": {"a": 3.626, "b": 12.121, "c": 9.977}, "sites": [["Fe", "4c", 0, 0.1471, 0.25], ["Fe", "8f", 0, 0.35, 0.1258], ["Al", "8f", 0, 0.4425, 0.6097], ["Si", "4c", 0, 0.7585, 0.25], ["Si", "4c", 0, 0.9539, 0.25], ["Si", "8f", 0, 0.1809, 0.0134]], "relaxed_in": "r²SCAN", "starting_structure": "a measured one from the Crystallography Open Database"}, "values": {"seebeck_coefficient_microvolt_per_K": null}, "ground_state": {"method": "r²SCAN", "program": "dft", "energy_above_hull_meV_per_atom": 26, "magnetic_order": "none"}, "notes_on_the_results": {"notes": ["The fit to HSE06's levels misses by more than our check allows. So the figures are only a guide, and aren't counted as this crystal's values.", "The bands are r²SCAN's, corrected by a fit to HSE06's own levels at 65 k-points. Near the edges the fit misses a point that is left out of it by about 40 meV, on average.", "The bands have an overlap of 2.43 eV, against an overlap of 1.65 eV in r²SCAN with spin–orbit coupling. A narrow gap or an overlap can change much with the method, and these results with it.", "Within 0.3 eV of their bottom, the conduction bands have minima at a point near k = (0.49, 0.01, 0) (2 valleys). Here k is in the reciprocal axes of the conventional cell. Near the valence band's top the fit misses one of HSE06's own levels by 84 meV. Near the conduction band's bottom the fit misses one of HSE06's own levels by 97 meV, so a valley there may be only the fit's, and the electrons' masses and coefficients may be well off. Valleys with a barrier of under 15 meV between them count as one.", "BoltzTraP2 interpolated the bands from 762 k-points that symmetry leaves distinct, and misses further points in and around the overlap by about 8 meV.", "If the real crystal has a gap, even HSE06 may leave it too narrow or closed, since the structure was relaxed without one, which can move the bonds that set it.", "The undoped crystal's own electrons and holes change the coefficient by 10 μV/K or more up to 10²¹ per cm³ at 300 K, up to 10²¹ at 600 K and up to 10²¹ at 900 K, and the second set's often at heavier doping and lower temperature too. Those values hang on the overlap, and on giving electrons and holes the same relaxation time.", "The undoped values hang on the overlap, and the coefficient above all on the assumption that electrons and holes have the same relaxation time.", "The values without an axis are for grains of all orientations side by side. It can conduct under 5% as well along b and along c as it does at best, so the coefficient there is of little use, and a few carriers of the other sign can set it.", "The highest power factor is sought among the dopings of 10¹⁷ to 10²¹ per cm³ that give the coefficient the carriers' own sign, and leave the Fermi level within 0.5 eV of the overlap. At 300, 600 and 900 K it is still rising at one of those limits. At 300, 600 and 900 K its coefficient is under 100 μV/K in size, so the carriers' own conduction of heat would leave a poor thermoelectric."]}, "run_times": {"this_property": ["r²SCAN+SOC single point with band energies, 15 runs (18 atoms, 288 k-points): from 1.8 min (bands at 11 k-points) to 3.4 min (bands at 86 k-points) on 16 vCPUs (AMD EPYC), summing to 42 min.", "Gaussian-process model of a hybrid's correction to the bands, 5 runs: 2 s each on 4 vCPUs (AMD EPYC), summing to 10 s.", "HSE06+SOC single point with band energies, 5 runs (18 atoms, 24 k-points, light settings): from 11 min (bands at 9 k-points) to 16 min (bands at 12 k-points) on 16 vCPUs, summing to 67 min.", "BoltzTraP2, band interpolation and Boltzmann transport (18 atoms, 34 bands, 762 irreducible k-points): 32 s on 4 vCPUs (AMD EPYC).", "BoltzTraP2, band interpolation and search for valleys (18 atoms, 34 bands, 762 irreducible k-points): 16 s on 4 vCPUs (AMD EPYC).", "Together these used 29 vCPU-hours."]}}